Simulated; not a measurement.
{"formula": "Gd2Ru2O7", "space_group": "Fd-3m", "property": "vacancy", "of": {"defect": "O vacancy", "site": ["O", "48f", 0.416, 0.125, 0.125], "charge": 0}, "method": {"name": "r²SCAN supercell, relaxed in a fixed cell", "program": "dft", "known_error": "In 25 pure metals the vacancy's energy was 0.3 eV from the measured one on average and up to 1.1 eV off, and O's in twelve oxides 0.8 eV and up to 1.9; no alloy or metallic compound was checked, and of magnetic compounds only two oxides, whose O vacancies were 0.3 and 0.9 eV too high."}, "notes": ["It is in an antiferromagnetic supercell of 88 atoms that repeats every 10.2 Å.", "In the compound the chemical potential of O is at most its element's, and wherever it is lower, the vacancy costs less by as much.", "Only the neutral defect was calculated, though in a crystal with a gap a charged one may cost less.", "An element's sites are numbered in the order in which the structure lists them.", "The remaining notes are on the crystal's structure and ground state.", "r²SCAN can choose the wrong magnetic order, or give one to a crystal that really has none."], "caution": "The crystal's structure or ground state is in some doubt; see the notes after the results.", "values": {"formation_energy_with_its_atom_put_in_its_element_eV": 4.13, "the_same_with_no_atom_moved_eV": 4.63, "element_as": "O₂ molecules", "change_of_net_moment_muB": 0.0}, "structure": {"origin_choice": 2, "cell": {"a": 10.233}, "sites": [["Gd", "16c", 0, 0, 0], ["Ru", "16d", 0.5, 0.5, 0.5], ["O", "8a", 0.125, 0.125, 0.125], ["O", "48f", 0.416, 0.125, 0.125]], "relaxed_in": "r²SCAN", "starting_structure": "a calculated one from the Materials Project"}, "ground_state": {"method": "r²SCAN", "program": "dft", "energy_above_hull_meV_per_atom": 0, "magnetic_order": "antiferromagnetic", "kind_of_order_is_decided_in_this_method": false}, "notes_on_the_results": {"notes": ["Of the sites that DFT relaxed, the cheapest is O2.", "Relaxing moves the nearest atoms: 2 Ru by 0.07 Å inwards on average.", "The crystal's gap in r²SCAN is 0.13 eV, and the vacancy leaves no level deep in it, and no free electrons or holes. Its filled levels lie in the valence band or near it, so any electrons that it frees lie that low, which doesn't rule out a deep donor.", "A learned potential (PET-OMat) gave DFT its first guesses, and found no other low minimum by pushing the atoms around this vacancy. Also relaxed: another O2, 0.03 eV higher (its largest move is Gd's 0.23 Å and its highest filled level lies about 0.2 eV above the valence band); a third O2, 0.26 eV higher (its largest move is Gd's 0.23 Å and its highest filled level lies about 0.1 eV above the valence band). A further site was relaxed only with that potential, which puts O1 higher, though it can misrank them.", "The remaining notes are on the crystal's structure and ground state.", "The magnetic order is undecided, since the states that were compared may fill their orbitals differently.", "In its magnetic order, a distortion shifts atoms by up to 0.02 Å, which is averaged out in the structure that is given.", "Without a U, the gap in r²SCAN of a compound with moments on an open d shell can be several times too narrow.", "The ground state leaves out spin–orbit coupling, which is strong on Ru, and can change or remove the moments, and with them the order and any gap."]}, "run_times": {"this_property": ["The learned potential PET-OMat, relaxations of a supercell with a vacancy (87 atoms, 4 defect positions): 80 s on 16 vCPUs (AMD EPYC).", "r²SCAN relaxation in a fixed cell, 2 runs (87 atoms, 16 k-points, spin-polarised): 2.0 min (5 steps) and 4.5 min (8 steps) on 16 vCPUs (AMD EPYC).", "r²SCAN relaxation in a fixed cell, 2 runs (16 k-points, spin-polarised): 9 s (88 atoms, 5 steps) and 11 s (87 atoms, 7 steps) on one H100 GPU.", "r²SCAN single point, 4 runs (spin-polarised): from 65 s (44 atoms, 32 k-points) to 6.2 min (87 atoms, 16 k-points) on 4 vCPUs (Intel Xeon), summing to 13 min.", "r²SCAN single point, 5 runs (87 atoms, spin-polarised): from 2.2 min (16 k-points) to 7.4 min (36 k-points) on 16 vCPUs, summing to 19 min.", "Together these used 8.1 vCPU-hours and 20 s of an H100.", "Its runs, timed or not, include those on the perfect crystal, but not any shared ones behind its element's energy."]}}